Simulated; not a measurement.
{"subject": "Diffusion of one Ti adatom on Si(111), with one H on each top Si atom", "series": ["Adatoms on Si(111), with one H on each top Si atom, in which the adatom changes"], "substrate": "The cell has H₁₈Si₅₄ and one adatom, in 11.53 × 11.53 Å at 120°, and is 25.5 Å high. The slab was cut from the bulk crystal, with 3 bilayers and an H-capped back. The lowest bilayer and its H are held. Its lattice constants are r²SCAN+rVV10's. The clean slab was relaxed in each semilocal method, also from one random shake, which found nothing lower by over 0.02 eV.", "method": {"r²SCAN+rVV10": "Plane-wave PAW in the DFT code, with a cutoff of 510 eV (the middle of a smooth one), 2 × 2 k-points centred on Γ, Gaussian smearing of 0.01 eV extrapolated to zero, and a dipole correction. Spin is collinear, with a free moment. Each site and saddle is converged to 0.03 eV/Å on DFT's own forces, and each saddle's DFT curvature along its path is negative or nearly zero, unless a doubt says otherwise. Forces had an SCF tolerance of 1e-6 eV an atom, which is looser than the default. Each energy had the default, and the program's search for lower electronic states.", "rev-vdW-DF2": "Converged in the same way in the same cell, with a cutoff of 510 eV. r²SCAN+rVV10's points didn't give its barriers, so it had a search of its own, from those paths.", "PBEsol": "Converged in the same way in the same cell, with a cutoff of 510 eV. r²SCAN+rVV10's points didn't give its barriers, so it had a search of its own, from those paths.", "HSE06+D3(BJ)": "Single points on r²SCAN+rVV10's structures, at 510 eV, with the search for lower electronic states. D3 has its published weights, under which its coefficients can jump along a path, so the barriers are HSE06's without it. Only each route's highest saddle was repeated.", "search": "The learned potential PET-MAD-S v1.6.0 and then PET-OMat-S v1.0.0, corrected to this case's 388 r²SCAN+rVV10 points, proposed the structures. From 8 unlike places it found 14 sites and traced 77 paths between sites. Exchange with the surface's atoms isn't covered. Every energy here is DFT's, but which sites a saddle joins, and the stability of each point in other directions, rest on that corrected potential. Two uncorrected potentials also relaxed starts on and between the surface's caps, and gave no new low site. One more round let routes stop at minima beneath the surface that lie above the lowest site, and gave no clearly lower route on the corrected potential.", "left_out": "The energies have no zero-point or thermal part, and no spin–orbit coupling. The cell is neutral, and the surface has no defects but those named."}, "known_errors": ["Against 87 measured barriers on flat faces, mostly of metals, r²SCAN+rVV10's median error is 26% (0.08 eV), more often too high than too low, which misses our mark of 20%. Between cases that share an adatom or a substrate and differ by over 0.1 eV, it has the right order in 169 of 186 pairs, with a mean error of 47% of the mean difference. The measurements have errors too, and those of different laboratories sometimes differ severalfold. Only 9 of them aren't on metals (Ge(001), Si(001), TiO2(110), graphene), and there the median error is 31% (0.09 eV), or 26% in PBEsol.", "Against 26 measured adsorption energies of metal atoms, nearly all on metals, r²SCAN+rVV10's median error is 26% (0.53 eV; always guessing the measured median gives 15%), and it binds too strongly in 21. That misses our mark of 10%.", "A harder search from other starts, begun on another potential, was made for 19 random cases of this sort (4 slower ones, on the less symmetric faces above all, had not ended, and may do worse). It changed 1 of 18 barriers by over 0.03 eV (+0.12 eV), and 3 more had a value in only one of the searches. Rearranged structures are only met by chance, and it met one over 0.1 eV below the usual search's lowest in 4 of those cases. In one its lowest site was 0.1 eV (3%) lower.", "Thicker or wider slabs of this sort weren't tried with an adatom."], "meanings": "An adsorption energy is from the clean slab and the free atom, and is negative where the atom binds. A barrier for hopping is the highest saddle on the lowest route that was found from the adatom's lowest site to a copy of it, less that site's energy. A structure counts as rearranged, and not as a site, if an atom of the slab has left its place, or if the adatom lies over 2 Å below where it would touch the slab from above (by covalent radii). Hydrogen isn't counted in that height, and at a site the hydrogens may have turned, and one may have left its atom, by up to 4.2 Å.", "doubts": ["Some of these results are doubtful; see the notes after them."], "energies_eV": {"barrier for hopping, in the easiest direction": {"rev-vdW-DF2": 0.596}, "adsorption energy": {"r²SCAN+rVV10": -2.652, "rev-vdW-DF2": -2.969, "PBEsol": -3.688, "HSE06+D3(BJ)": -2.654}, "adsorption energy in the rearranged structure": {"r²SCAN+rVV10": -2.924}}, "not_found": ["The barrier for hopping in the easiest direction isn't given in r²SCAN+rVV10 and HSE06, as r²SCAN+rVV10's lowest route runs below the site from which it starts, by 0.28 eV on the corrected potential, so the atom may be trapped on the way. That route's top lies 0.48 and 0.47 eV above the site.", "The barrier for hopping in the easiest direction isn't given in PBEsol, as PBEsol's lowest route runs below the site from which it starts, by 0.12 eV on the corrected potential, so the atom may be trapped on the way. That route's top lies 0.57 eV above the site."], "agreement_between_methods": ["The adsorption energy spans 1.036 eV among these 4 methods, or 35% of their mean size.", "They agree on the sign of each energy that more than one of them gives."], "sites_and_saddles_in_r²SCAN+rVV10": {"lowest site": {"nearest_neighbours_A": "1 H at 1.75, 2 H at 2.02, 1 Si at 2.61, 1 Si at 2.65, 2 Si at 2.84", "height_over_the_clean_slab's_outermost_atom_A": 0.21, "most_displaced_atom_of_the_slab": "H, by 2.93 Å, with its neighbours 1 Ti at 1.75 Å", "adatom's_Hirshfeld_moment_muB": 1.52, "cell's_moment_muB": 2.0, "highest_filled_and_lowest_empty_level_at_the_sampled_k_points_from_the_vacuum_eV": {"r²SCAN+rVV10": [-4.94, -4.17], "HSE06+D3(BJ)": [-5.47, -4.0]}, "atoms_around_the_adatom_A": "Ti 0.00 0.00 0.00; H 0.01 0.00 1.75; H 1.76 -0.96 -0.26; H 0.05 2.00 -0.26; Si -1.84 -1.06 -1.50; Si -0.04 -0.02 -2.65; Si 1.91 -1.04 -1.81; Si 0.05 2.18 -1.81"}, "saddle of the hop, whose barrier isn't given": {"energy_over_the_lowest_site_eV": 0.477, "nearest_neighbours_A": "1 H at 1.77, 2 H at 1.99, 1 Si at 2.62, 1 Si at 2.66, 2 Si at 2.79", "height_over_the_clean_slab's_outermost_atom_A": 0.19, "most_displaced_atom_of_the_slab": "H, by 4.09 Å, with its neighbours 1 Ti at 1.77 Å", "adatom's_Hirshfeld_moment_muB": 1.59, "cell's_moment_muB": 2.0, "highest_filled_and_lowest_empty_level_at_the_sampled_k_points_from_the_vacuum_eV": {"r²SCAN+rVV10": [-4.14, -3.24], "HSE06+D3(BJ)": [-4.57, -3.01]}, "adatom's_rough_share_of_the_motion_along_the_path": 0.0, "atoms_around_the_adatom_A": "Ti 0.00 0.00 0.00; H 1.53 0.89 -0.01; H 1.52 -1.26 -0.26; H -0.34 1.95 -0.27; Si -0.14 -0.08 -2.62; Si -1.94 -1.12 -1.42; Si 1.79 -1.16 -1.80; Si -0.11 2.13 -1.80"}, "other site 1": {"energy_over_the_lowest_site_eV": 0.013, "nearest_neighbours_A": "1 H at 1.73, 2 H at 2.06, 1 Si at 2.47, 2 Si at 2.51, 1 Si at 2.84, 2 Si at 2.88", "height_over_the_clean_slab's_outermost_atom_A": -0.48, "most_displaced_atom_of_the_slab": "H, by 2.86 Å, with its neighbours 1 Ti at 1.73 Å", "adatom's_Bader_charge_e": 1.32, "adatom's_Hirshfeld_moment_muB": 1.22, "cell's_moment_muB": 2.0, "highest_filled_and_lowest_empty_level_at_the_sampled_k_points_from_the_vacuum_eV": {"r²SCAN+rVV10": [-4.53, -4.28]}, "atoms_around_the_adatom_A": "Ti 0.00 0.00 0.00; H -0.27 -0.15 1.70; H -1.71 1.07 0.40; H 0.07 -2.02 0.40; Si 2.04 1.18 -0.74; Si -1.88 1.20 -1.14; Si 0.10 -2.23 -1.14; Si -1.89 -1.09 -1.82; Si 0.14 2.25 -1.79; Si 2.02 -1.00 -1.79"}, "other site 2": {"energy_over_the_lowest_site_eV": 0.437, "nearest_neighbours_A": "1 H at 1.82, 1 H at 1.90, 1 H at 2.02, 1 Si at 2.54, 1 Si at 2.59, 1 Si at 2.62, 1 Si at 2.67", "height_over_the_clean_slab's_outermost_atom_A": 0.07, "most_displaced_atom_of_the_slab": "H, by 4.00 Å, with its neighbours 1 Si at 1.75, 1 Ti at 1.82 Å", "adatom's_Bader_charge_e": 1.22, "adatom's_Hirshfeld_moment_muB": 1.56, "cell's_moment_muB": 2.0, "highest_filled_and_lowest_empty_level_at_the_sampled_k_points_from_the_vacuum_eV": {"r²SCAN+rVV10": [-4.0, -3.28]}, "atoms_around_the_adatom_A": "Ti 0.00 0.00 0.00; H 1.09 1.39 -0.43; H -1.01 1.60 -0.22; H 1.64 -1.19 -0.09; Si -0.22 -0.04 -2.53; Si -0.09 2.09 -1.52; Si -1.98 -1.09 -1.34; Si 1.77 -1.11 -1.66"}, "rearranged structure": {"energy_over_the_lowest_site_eV": -0.272, "nearest_neighbours_A": "2 H at 1.99, 1 H at 2.06, 2 Si at 2.44, 1 Si at 2.51, 1 Si at 2.83, 2 Si at 2.84", "height_over_the_clean_slab's_outermost_atom_A": -0.49, "most_displaced_atom_of_the_slab": "H, by 2.38 Å, with its neighbours 1 H at 0.78, 1 Ti at 1.99 Å", "adatom's_Bader_charge_e": 1.19, "adatom's_Hirshfeld_moment_muB": 1.42, "cell's_moment_muB": 2.0, "highest_filled_and_lowest_empty_level_at_the_sampled_k_points_from_the_vacuum_eV": {"r²SCAN+rVV10": [-4.2, -3.5]}, "atoms_around_the_adatom_A": "Ti 0.00 0.00 0.00; H 0.03 -0.58 1.90; H 0.35 0.13 1.96; H -1.75 1.01 0.40; Si 0.05 -2.29 -0.84; Si 2.01 1.11 -0.81; Si -1.92 1.12 -1.16; Si 1.91 -1.10 -1.77; Si -1.85 -1.18 -1.80; Si 0.10 2.20 -1.80"}}, "in_the_other_searches": {"rev-vdW-DF2": {"lowest site": {"nearest_neighbours_A": "1 H at 1.74, 2 H at 2.02, 1 Si at 2.47, 1 Si at 2.49, 1 Si at 2.50, 1 Si at 2.80, 2 Si at 2.86", "size_of_the_adatom's_moment_muB": 1.05}, "saddle of the easiest hop": {"nearest_neighbours_A": "1 H at 1.77, 1 H at 1.98, 1 Si at 2.53, 1 Si at 2.71, 1 Si at 2.82", "size_of_the_adatom's_moment_muB": 1.55}}, "PBEsol": {"lowest site": {"nearest_neighbours_A": "1 H at 1.73, 2 H at 1.96, 1 Si at 2.45, 2 Si at 2.46, 1 Si at 2.76, 2 Si at 2.81", "size_of_the_adatom's_moment_muB": 0.92}, "saddle of the easiest hop": {"nearest_neighbours_A": "1 H at 1.78, 1 H at 1.91, 1 H at 2.03, 1 Si at 2.46, 1 Si at 2.51, 1 Si at 2.61, 1 Si at 2.64", "size_of_the_adatom's_moment_muB": 1.32}}}, "clean_surface": {"band_edges_on_a_Γ_centred_3x3_mesh_from_the_vacuum_eV": {"r²SCAN+rVV10": [-4.92, -3.63], "HSE06+D3(BJ)": [-5.15, -3.44]}, "the_same_at_the_k_points_of_the_adatom's_runs,_which_can_miss_the_edges": {"r²SCAN+rVV10": [-4.92, -3.63], "HSE06+D3(BJ)": [-5.15, -3.44]}}, "free_atom": {"moment_muB": {"r²SCAN+rVV10": 4.0, "rev-vdW-DF2": 3.5, "PBEsol": 4.0, "HSE06+D3(BJ)": 2.0}, "note": "Each is that method's lowest state, while the real atom has 2 unpaired electrons (by ASE's table)."}, "notes_on_the_results": {"doubts": ["The search in r²SCAN+rVV10 and PBEsol ended with a site or path that DFT hadn't converged and that might change a barrier.", "The search in r²SCAN+rVV10 stopped at its limit of paths or time, with rival routes untraced, so a barrier may be too high, and the direction that is called the easiest is only the easiest that was found.", "In r²SCAN+rVV10 the routes are those of an earlier round of the search. The last round's corrected potential lost one of them, or put its site or top at a point that DFT hadn't converged, within 0.1 eV.", "rev-vdW-DF2 converged on a lower saddle than the one given, which the search's last paths don't include, so it may have missed a lower route.", "rev-vdW-DF2 converged on a lower minimum than the one given, which the search's last paths don't include, so it may have missed a lower site.", "PBEsol converged on a lower minimum than the one given, which the search's last paths don't include, so it may have missed a lower site.", "The search met a structure in which the atom has gone beneath the surface, or displaced or reacted with its atoms, and which is 0.27 eV lower in r²SCAN+rVV10, 0.41 eV lower in rev-vdW-DF2 and 0.39 eV lower in PBEsol. So any barriers are those of a metastable adatom, and the barrier to that structure, which wasn't calculated, may be lower.", "In r²SCAN+rVV10, rev-vdW-DF2 and PBEsol a path between sites that is lower than the hop leads down into a rearranged structure, on the corrected potential. It wasn't counted as a hop, so the atom may well sink or react before it hops, and no rates are given.", "At the lowest site one Si–H bond has gone from 1.50 to 3.90 Å, with that H 1.75 Å from the adatom. So the adsorption energy includes a partial or whole reaction with the surface, and a hop may break and remake such bonds. Routes on which the atom carries that H away weren't counted, and may be far easier."]}, "run_times": ["r²SCAN+rVV10 relaxation of a clean slab (72 atoms): 49 s on 16 vCPUs (AMD EPYC).", "search for sites and paths on the learned potential PET-MAD-S v1.6.0 (73 atoms): 685 s on 8 vCPUs (AMD EPYC).", "r²SCAN+rVV10 single points that steer the search in the DFT code, 103 runs (73 atoms): 39 to 592 s each on 16 vCPUs (AMD EPYC, AMD EPYC 9755, Intel Xeon, Intel Xeon 6975P-C, Intel Xeon Platinum 8488C).", "search for sites and paths on the learned potential PET-OMat-S v1.0.0, corrected to the DFT points so far (73 atoms): 3,445 s on 8 vCPUs (AMD EPYC).", "search for sites and paths on the learned potential PET-OMat-S v1.0.0, corrected to the DFT points so far, 38 runs (73 atoms): 1,207 to 6,308 s each on 16 vCPUs (AMD EPYC, Intel Xeon).", "r²SCAN+rVV10 points that settle a minimum, and its search for lower states, in the DFT code, 9 runs (73 atoms): 267 to 1,293 s each on 16 vCPUs (AMD EPYC, Intel Xeon).", "r²SCAN+rVV10 points that settle a saddle, and its search for lower states, in the DFT code, 21 runs (73 atoms): 141 to 4,874 s each on 16 vCPUs (AMD EPYC, Intel Xeon).", "search for sites between the caps, on the learned potential PET-MAD-S v1.6.0 (73 atoms): 54 s on 16 vCPUs (AMD EPYC).", "search for sites between the caps, on the learned potential PET-OMat-S v1.0.0 (73 atoms): 55 s on 16 vCPUs (AMD EPYC).", "r²SCAN+rVV10 single point of a clean slab, with the search for lower states, in the DFT code (72 atoms): 60 s on 16 vCPUs (AMD EPYC).", "r²SCAN+rVV10 states of a free atom in the DFT code (1 atoms): 75 s on 8 vCPUs (AMD EPYC).", "r²SCAN+rVV10 single point of a clean slab, for its band edges, in the DFT code (72 atoms): 6 s on one H200.", "rev-vdW-DF2 relaxation of a clean slab, 2 runs (72 atoms): 23 to 64 s each on 16 vCPUs (AMD EPYC).", "rev-vdW-DF2 single point of a clean slab, with the search for lower states, in the DFT code (72 atoms): 39 s on 16 vCPUs (AMD EPYC).", "rev-vdW-DF2 states of a free atom in the DFT code (1 atoms): 124 s on 8 vCPUs (AMD EPYC).", "rev-vdW-DF2 points that settle a minimum, and its search for lower states, in the DFT code, 6 runs (73 atoms): 214 to 336 s each on 16 vCPUs (AMD EPYC 9755, Intel Xeon 6975P-C, Intel Xeon Platinum 8488C).", "rev-vdW-DF2 points that settle a saddle, and its search for lower states, in the DFT code, 13 runs (73 atoms): 169 to 659 s each on 16 vCPUs (AMD EPYC 9755, Intel Xeon 6975P-C, Intel Xeon Platinum 8488C).", "rev-vdW-DF2 single points that steer the search in the DFT code, 56 runs (73 atoms): 53 to 310 s each on 16 vCPUs (AMD EPYC 9755, Intel Xeon 6975P-C, Intel Xeon Platinum 8259CL).", "PBEsol relaxation of a clean slab, 2 runs (72 atoms): 12 to 44 s each on 16 vCPUs (AMD EPYC).", "PBEsol single point of a clean slab, with the search for lower states, in the DFT code (72 atoms): 54 s on 16 vCPUs (AMD EPYC).", "PBEsol states of a free atom in the DFT code (1 atoms): 69 s on 8 vCPUs (AMD EPYC).", "PBEsol points that settle a minimum, and its search for lower states, in the DFT code, 6 runs (73 atoms): 174 to 265 s each on 16 vCPUs (AMD EPYC 9755, Intel Xeon 6975P-C).", "PBEsol points that settle a saddle, and its search for lower states, in the DFT code, 13 runs (73 atoms): 103 to 1,045 s each on 16 vCPUs (AMD EPYC 9755, Intel Xeon 6975P-C, Intel Xeon Platinum 8488C).", "PBEsol single points that steer the search in the DFT code, 52 runs (73 atoms): 41 to 234 s each on 16 vCPUs (AMD EPYC 9755, Intel Xeon 6975P-C, Intel Xeon Platinum 8259CL, Intel Xeon Platinum 8488C).", "PBEsol single points that steer the search in the DFT code, 32 runs (73 atoms): 10 to 44 s each on one H100.", "PBEsol points that settle a saddle, and its search for lower states, in the DFT code, 28 runs (73 atoms): 23 to 270 s each on one H100.", "PBEsol points that settle a minimum, and its search for lower states, in the DFT code, 2 runs (73 atoms): 50 to 52 s each on one H100.", "HSE06+D3(BJ) single point of a clean slab, with the search for lower states, in the DFT code (72 atoms): 23 s on one H100.", "HSE06+D3(BJ) states of a free atom in the DFT code (1 atoms): 41 s on 8 vCPUs (AMD EPYC).", "HSE06+D3(BJ) single point of a clean slab, for its band edges, in the DFT code (72 atoms): 10 s on one H100.", "HSE06+D3(BJ) single points, with the search for lower states, in the DFT code (73 atoms): 610 s on 32 vCPUs (AMD EPYC)."]}